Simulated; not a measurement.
{"formula": "K3SrNi2F9", "space_group": "P-3m1", "property": "relaxed structure and formation energy", "method": {"name": "r²SCAN+U (U = 2.4 eV on Ni)", "program": "dft", "known_error": "On oxides and halides with a U in our tests, it missed measured formation enthalpies by 0.03 eV per atom and volumes by 1% on average. Its competing phases and elements may have used any of our builds. Put on one zero, their energies agreed within 0.13 meV per atom in nine of ten, but about one magnetic run in fifty ended in another state."}, "notes": ["A learned potential took the relaxation's first steps, and DFT finished it. No distortion of lower symmetry was looked for, except any that an order of spins or orbitals brings, so the crystal may be unstable against one.", "The hull is built from a list of measured and predicted phases of these elements, in the same method. Most of those were relaxed by a learned potential and then loosely by DFT, which in a few left the potential's cell as it was.", "The energies of the metals with a U, and of O₂, F₂ and Cl₂, each have a shift that is fitted to measured formation enthalpies.", "In our tests on fluorides of Cr and Co, the method favoured the metal's higher valence by about 0.2 eV per metal atom, which bears on the energy above the hull.", "A label such as K1 counts that element's sites, in the structure's order.", "The formation energy is relative to bcc K, fcc Sr (ferromagnetic in r²SCAN, unlike the real metal; the moments lower that metal by about 8 meV per Sr atom), Ni's fitted energy and F₂'s fitted energy.", "Our list of phases has no other structure of this formula, so none was compared.", "In our tests on five chlorides and bromides, the gap in r²SCAN with a U was up to 1.5 eV too narrow. We have tested no fluoride, whose gap may be several eV too narrow.", "r²SCAN+U can choose the wrong magnetic order, or give one to a crystal that really has none."], "structure": {"cell": {"a": 5.852, "c": 7.716}, "sites": [["K", "1a", 0, 0, 0], ["K", "2d", "1/3", "2/3", 0.2771], ["Sr", "1b", 0, 0, 0.5], ["Ni", "2d", "1/3", "2/3", 0.8483], ["F", "3e", 0.5, 0, 0], ["F", "6i", 0.1743, 0.8257, 0.7009]], "relaxed_in": "r²SCAN+U (U = 2.4 eV on Ni)", "before_relaxation": {"source": "a calculated one from the Alexandria database", "space_group": "P-3m1", "cell": {"a": 5.956, "c": 7.726}, "sites": [["K", "1a", 0, 0, 0], ["K", "2d", "1/3", "2/3", 0.2831], ["Sr", "1b", 0, 0, 0.5], ["Ni", "2d", "1/3", "2/3", 0.8467], ["F", "3e", 0.5, 0, 0], ["F", "6i", 0.1752, 0.8248, 0.6978]]}}, "values": {"formation_energy_eV_per_atom": -2.976, "energy_above_hull_meV_per_atom": 58, "band_gap_eV": 5.44, "gap_is_direct": false, "least_direct_gap_eV": 5.45, "density_g_per_cm3": 3.58, "volume_Å3_per_atom": 15.26, "magnetic_order": "antiferromagnetic", "kind_of_order_is_decided_in_this_method": true, "net_moment_μB_per_formula_unit": 0.0, "dimensions_of_bonding": 3, "is_polar": false, "nearest_neighbours_Å": {"Ni–F": 1.97, "Sr–F": 2.35, "K–F": 2.72}, "neighbours": {"K1": "12 F (6 at 2.91 and 6 at 2.93 Å) [KF₁₂ cuboctahedron]", "K2": "9 F (3 at 2.72 and 6 at 2.93 Å)", "Sr": "6 F at 2.35 Å [SrF₆ octahedron, angles 81 to 99°]", "Ni": "6 F (3 at 1.97 and 3 at 2.06 Å) [NiF₆ octahedron]", "F1": "2 Ni at 2.06 Å (180° apart) and 4 K (2 at 2.72 and 2 at 2.93 Å)", "F2": "1 Ni at 1.97 Å, 1 Sr at 2.35 Å and 3 K (1 at 2.91 and 2 at 2.93 Å)"}, "shortest_distances_of_other_pairs_Å": {"K–Ni": 3.31, "K–Sr": 3.79, "K–K": 4.0}, "lowest_mixture_of_other_formulas": [{"formula": "K3Ni2F7", "space_group": "I4/mmm", "share_of_atoms": 0.8, "formation_energy_eV_per_atom": -2.728, "structure_is_from": "the Materials Project"}, {"formula": "SrF2", "space_group": "Fm-3m", "share_of_atoms": 0.2, "formation_energy_eV_per_atom": -4.254, "structure_is_from": "the Materials Project"}], "energy_above_that_mixture_meV_per_atom": 58}, "notes_on_the_results": {"notes": ["Through its 6 F, Sr shares corners with 6 Ni. Through its 6 F, Ni shares corners with 3 Sr and 3 Ni (Ni–F–Ni 180°). That count leaves out K.", "Occupations of the d shells' natural orbitals, out of 1 for each spin, with U = 2.4 eV on Ni: Ni, majority 1.00 × 5 and minority 1.00 × 3, 0.10 × 2.", "The band gap is indirect, from L to K. The least direct gap lies at L."]}, "run_times": {"relaxation_and_ground_state": ["The learned potential PET-OMat, first guess at the structure, which DFT may not use (15 atoms): 5 s on 4 vCPUs (AMD EPYC).", "r²SCAN+U single point, 7 runs: from 7 s (15 atoms, 36 k-points, light settings) to 23 s (30 atoms, 24 k-points, spin-polarised, light settings) on 4 vCPUs (Intel Xeon), summing to 1.7 min.", "r²SCAN+U single point, 6 runs (spin-polarised): from 4 s (30 atoms, 24 k-points, light settings) to 18 s (15 atoms, 240 k-points) on 16 vCPUs, summing to 58 s.", "r²SCAN+U relaxation (15 atoms, 48 k-points, spin-polarised, 6 steps): 11 s on 16 vCPUs (Intel Xeon).", "r²SCAN+U single point with band energies, 2 runs (15 atoms, 240 k-points, spin-polarised): 21 s (bands at 28 k-points) and 27 s (bands at 40 k-points) on 16 vCPUs (Intel Xeon).", "Together these used 38 vCPU-minutes."]}}